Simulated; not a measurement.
{"formula": "ScTeCl", "space_group": "Pmmn", "property": "band gap", "method": {"name": "HSE06, without phonons or spin–orbit coupling, but for the values that name the coupling", "program": "dft", "known_error": "In our tests on 150 semiconductors to which it gave 1 to 4 eV, HSE06 missed the measured gap by 0.3 eV on average, and was up to about 1 eV too narrow in ionic ones."}, "notes": ["HSE06's band edges were sought on its k-mesh, at points where the ground state's bands lie at or near their edges, and where its own levels pointed to a narrower gap. So a place that symmetry doesn't fix is usually taken from those bands, and is only rough.", "The change that spin–orbit coupling makes to the gap is from HSE06 made self-consistent with it.", "In our tests on 16 gaps under 4 eV, HSE06 with the coupling was 0.2 eV narrower than measured on average, and it can be 1 eV narrower in an ionic crystal.", "Coordinates of k are in the reciprocal axes of the conventional cell."], "structure": {"origin_choice": 2, "cell": {"a": 3.877, "b": 5.798, "c": 7.634}, "sites": [["Sc", "2a", 0.25, 0.25, 0.1497], ["Te", "2b", 0.25, 0.75, 0.1355], ["Cl", "2b", 0.25, 0.75, 0.6402]], "relaxed_in": "r²SCAN+rVV10", "starting_structure": "a calculated one, made by putting other elements into a structure from the Materials Project or the Crystallography Open Database and relaxing it with the learned potential PET-OMat"}, "values": {"band_gap_eV": 1.09, "gap_type": "indirect", "valence_top_at": "zone-boundary point k = (0, 0, 0.5)", "conduction_bottom_at": "near k = (0.48, 0, 0)", "least_direct_gap_eV": 1.36, "least_direct_gap_at": "Γ", "band_gap_with_spin_orbit_eV": 1.02, "least_direct_gap_with_spin_orbit_eV": 1.29}, "ground_state": {"method": "r²SCAN+rVV10", "program": "dft", "energy_above_hull_meV_per_atom": 42, "band_gap_eV": 0.63, "band_gap_with_spin_orbit_eV": 0.57, "magnetic_order": "none"}, "run_times": {"this_property": ["HSE06 single point with band energies, 2 runs (6 atoms): 7 s (45 k-points, bands at 2 k-points) and 37 s (108 k-points, bands at 4 k-points) on 16 vCPUs.", "HSE06+SOC single point with band energies (6 atoms, 45 k-points, bands at 2 k-points): 62 s on 16 vCPUs (Intel Xeon).", "Together these used 28 vCPU-minutes."]}}